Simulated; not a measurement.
{"material": "amorphous Ta₉₄Te₆ oxide", "family": "optical oxide films and glasses", "design": {"base": "Ta", "second": "Te", "second_percent": 6, "third": null, "third_percent": 0, "fourth": null, "fourth_percent": 0}, "nominal_atomic_percent": {"O": 71.18, "Ta": 27.09, "Te": 1.73}, "method": "One cell of this glass, which learned potentials quenched from the melt and DFT then relaxed. One cell's values scatter about the glass's. Springs kept the hot anions from pairing. So fast a quench leaves more disorder than a real glass has, and the composition may really crystallise or unmix. VASP then calculated the cells in r²SCAN+rVV10 at one k-point, without spin. A cell counts as relaxed if no force is over 0.15 eV/Å. A learned potential proposes how the ions follow a strain or a field, and directions in which it slides are pinned. That can leave one cell's modulus a fifth too high. The moduli are Voigt's averages, an upper bound. Neighbours are counted within 1.32 times the cation's usual distance to its three nearest anions, and their means are over the cations. The mean bond length averages each kind of bond's median. The formation energy is from the elements' crystals and molecules, whose runs had their own cutoff and k-meshes, with no correction. The electrons' responses are plain r²SCAN's. The spectrum is of independent electrons on a finer mesh, with the empty bands raised by HSE06's shift. Tauc's line is fitted where α is 30,000 to 200,000 per cm, and no gap is given where it ends well below the cells' lowest transitions. The index is at 633 nm, from ε∞ in a finite field, with that spectrum's dispersion.", "check_against_measurements": {"summary": "Against measurements on dense films and bulk glasses of oxides and oxynitrides, this method's mean error, and its root-mean-square error in a change, were: density 1% low and 5% (45 cases); Young's modulus 18% low and 21% (29 cases); index 1% high and 3% (34 cases); dielectric constant κ 3% low and 37% (76 cases); Tauc gap 13% low and 23% (31 cases, and 1 with no value). Over amorphous materials of all sorts, they were 1% high and 2% for 50 bond lengths, and 1% high and 13% for 53 coordination numbers. No formation energy or thermal conductivity was compared.", "properties": {"density": {"bar": "met", "least_change_taken_as_resolved": "12%"}, "Young's modulus": {"bar": "missed, with an error in a change of 21% (23% among films), against a bar of 11% and 64% for predicting no change", "least_change_taken_as_resolved": "26%"}, "refractive index": {"bar": "missed, with an error in a change of 4.1% among films, against a bar of 3.5% and 19% for predicting no change", "least_change_taken_as_resolved": "7%"}, "dielectric constant κ": {"bar": "missed, with an error in a change of 37% (45% among films), against a bar of 15% and 90% for predicting no change", "least_change_taken_as_resolved": "57%"}, "Tauc gap": {"bar": "missed, with an error in a change of 23%, against a bar of 9% and 39% for predicting no change", "least_change_taken_as_resolved": "26%"}, "mean bond length": {"bar": "missed, with an error in a change of 2.7% among films, against a bar of 2% and 22% for predicting no change", "least_change_taken_as_resolved": "4%"}, "mean coordination number": {"bar": "missed, with an error in a change of 13% (15% among films), against a bar of 10% and 69% for predicting no change", "least_change_taken_as_resolved": "17%"}}}, "atoms_in_the_cell": {"O": 72, "Ta": 28, "Te": 1}, "density_g_per_cm3": 7.246, "youngs_modulus_gpa": 76.233, "mean_coordination": 5.414, "mean_bond_length_angstrom": 1.933, "formation_energy_ev_per_atom": -2.961, "static_dielectric_constant": 20.62, "refractive_index": 2.097, "tauc_gap_ev": 4.762, "bulk_modulus_gpa": 43.542, "shear_modulus_gpa": 31.548, "electronic_dielectric_constant": 4.211, "hse06_gap_between_levels_at_gamma_ev": 4.586, "failures": [], "structure_from_the_learned_potential": {"cubic_cell_side_angstrom": 11.364, "positions_angstrom": {"O": [[0.475, 2.464, 4.623], [8.305, 2.711, 9.386], [11.265, 10.059, 3.216], [0.724, 7.426, 1.097], [8.859, 8.089, 0.458], [6.614, 9.472, 8.528], [4.442, 0.625, 3.594], [8.932, 5.048, 4.315], [5.826, 7.547, 2.846], [0.829, 5.843, 8.251], [10.27, 1.52, 2.576], [3.278, 6.601, 7.149], [1.011, 9.649, 8.106], [8.426, 0.076, 10.13], [4.969, 9.36, 4.91], [9.343, 10.852, 1.314], [4.564, 4.108, 10.37], [6.132, 0.441, 5.668], [3.774, 0.62, 0.885], [3.504, 0.638, 6.647], [3.545, 7.778, 1.691], [1.673, 9.06, 10.721], [0.446, 7.799, 4.635], [2.325, 5.578, 0.142], [1.512, 3.16, 8.066], [2.651, 9.441, 3.368], [2.405, 2.618, 10.815], [4.064, 9.296, 8.087], [2.324, 0.23, 9.108], [10.036, 0.319, 5.32], [7.092, 4.829, 6.291], [9.012, 2.397, 0.545], [5.387, 10.154, 2.009], [8.173, 2.325, 5.426], [3.058, 5.103, 3.094], [4.966, 5.516, 1.014], [0.501, 0.136, 0.15], [8.869, 7.699, 7.984], [6.209, 5.196, 8.753], [6.704, 9.7, 11.11], [4.241, 9.827, 10.88], [3.105, 2.533, 4.314], [1.84, 3.074, 2.05], [10.034, 5.097, 0.569], [0.22, 5.033, 3.603], [7.571, 2.93, 2.92], [8.175, 0.462, 7.449], [1.831, 4.718, 5.623], [10.213, 9.635, 10.139], [6.831, 0.857, 1.095], [10.643, 7.035, 10.13], [8.026, 9.697, 5.834], [6.016, 4.891, 3.701], [11.11, 3.145, 10.265], [6.101, 2.294, 7.983], [3.96, 7.032, 4.479], [9.478, 4.916, 8.953], [5.494, 3.056, 5.49], [6.344, 7.294, 10.393], [3.823, 7.372, 10.122], [7.55, 4.691, 11.153], [1.62, 0.579, 2.652], [11.277, 0.704, 8.999], [1.203, 11.102, 5.747], [2.566, 9.102, 6.02], [7.962, 0.247, 3.581], [4.321, 3.023, 1.7], [10.334, 6.306, 6.297], [5.976, 7.528, 6.679], [3.92, 4.07, 7.521], [9.912, 7.068, 2.737], [5.781, 0.634, 9.953]], "Ta": [[7.459, 8.572, 7.176], [0.54, 10.344, 9.856], [10.308, 6.92, 0.791], [8.307, 1.462, 2.118], [2.472, 7.51, 0.207], [1.089, 2.108, 9.518], [8.043, 0.353, 5.47], [5.414, 11.249, 0.291], [3.325, 3.974, 0.377], [10.465, 6.269, 4.381], [4.148, 7.925, 6.082], [1.206, 9.462, 4.474], [5.19, 8.722, 9.789], [5.78, 3.974, 7.382], [4.589, 8.978, 3.107], [2.659, 10.497, 7.584], [9.311, 3.747, 10.695], [1.748, 3.887, 3.776], [2.244, 4.982, 7.346], [3.244, 1.572, 2.426], [11.286, 0.131, 1.958], [7.495, 3.929, 4.646], [8.629, 9.91, 11.24], [6.0, 5.458, 10.626], [4.795, 5.936, 2.881], [7.408, 1.156, 8.982], [4.586, 1.413, 5.313], [10.336, 6.387, 8.384]], "Te": [[0.075, 1.312, 6.025]]}}, "structure_relaxed_by_dft": {"cubic_cell_side_angstrom": 11.33, "positions_angstrom": {"O": [[0.515, 2.402, 4.604], [7.984, 2.782, 9.285], [11.288, 10.105, 3.162], [0.704, 7.551, 1.157], [8.826, 8.127, 0.481], [6.601, 9.647, 8.39], [4.425, 0.548, 3.617], [9.03, 4.948, 4.29], [5.859, 7.552, 2.867], [0.818, 5.872, 8.208], [10.297, 1.615, 2.44], [3.355, 6.468, 7.251], [0.95, 9.569, 8.017], [8.36, 0.132, 10.066], [4.988, 9.316, 5.029], [9.392, 10.879, 1.237], [4.138, 4.319, 10.241], [6.226, 0.372, 5.538], [3.759, 0.61, 0.912], [3.618, 0.529, 6.668], [3.531, 7.747, 1.833], [1.705, 9.005, 10.659], [0.427, 7.828, 4.626], [2.189, 5.647, 0.317], [1.552, 3.18, 8.293], [2.681, 9.47, 3.442], [2.24, 2.646, 10.969], [4.076, 9.145, 8.057], [2.401, 11.314, 9.13], [10.154, 0.245, 5.362], [7.151, 4.719, 6.286], [8.776, 2.508, 0.49], [5.39, 10.083, 2.025], [8.302, 2.261, 5.375], [3.154, 5.037, 3.226], [4.885, 5.48, 1.017], [0.544, 0.327, 0.015], [8.914, 7.837, 8.071], [5.956, 4.97, 8.692], [6.674, 9.596, 10.973], [4.212, 9.676, 10.898], [3.152, 2.497, 4.378], [1.863, 3.109, 2.136], [9.811, 5.157, 0.538], [0.329, 5.105, 3.579], [7.492, 2.821, 2.914], [8.192, 0.474, 7.401], [1.656, 4.652, 5.753], [10.218, 9.663, 10.117], [6.856, 0.683, 1.077], [10.646, 7.03, 10.137], [8.104, 9.614, 5.773], [6.151, 4.941, 3.666], [10.792, 3.169, 10.222], [5.899, 2.041, 7.736], [4.021, 6.997, 4.515], [9.344, 4.996, 8.915], [5.655, 2.975, 5.287], [6.472, 7.263, 9.843], [4.053, 7.196, 10.316], [7.235, 4.817, 11.033], [1.653, 0.602, 2.585], [11.33, 0.705, 8.851], [1.298, 11.111, 5.81], [2.55, 8.968, 6.032], [8.112, 0.201, 3.535], [4.337, 3.004, 1.661], [10.232, 6.369, 6.292], [6.016, 7.472, 6.728], [3.913, 3.913, 7.086], [9.856, 7.062, 2.751], [5.691, 0.584, 9.937]], "Ta": [[7.482, 8.581, 7.165], [0.631, 10.296, 9.738], [10.266, 6.954, 0.781], [8.303, 1.424, 2.043], [2.483, 7.538, 0.325], [0.868, 2.153, 9.721], [8.144, 0.292, 5.425], [5.339, 11.133, 0.315], [3.199, 4.028, 0.502], [10.454, 6.281, 4.364], [4.159, 7.822, 6.174], [1.188, 9.49, 4.486], [5.281, 8.746, 9.693], [5.767, 3.816, 7.237], [4.608, 8.966, 3.221], [2.683, 10.409, 7.514], [8.932, 3.912, 10.628], [1.773, 3.884, 3.886], [2.242, 4.865, 7.443], [3.273, 1.593, 2.469], [11.29, 0.199, 1.856], [7.562, 3.848, 4.607], [8.631, 9.932, 11.146], [5.647, 5.621, 10.444], [4.854, 5.931, 2.898], [7.268, 1.127, 8.885], [4.668, 1.357, 5.315], [10.297, 6.431, 8.35]], "Te": [[0.131, 1.337, 6.076]]}}, "run_times": ["melt and quench on the learned potential PET-MAD-S 1.6 (with VASP's single points, to correct its pressure), 6 runs (97 to 101 atoms): 4,918 to 5,365 s each on 4 vCPUs (Intel Xeon).", "r²SCAN+rVV10 relaxation in VASP, 6 runs (97 to 101 atoms): 374 to 3,073 s each on 16 vCPUs (AMD EPYC, Intel Xeon).", "r²SCAN response to a field in VASP, 4 runs (97 to 101 atoms): 1,515 to 3,553 s each on 16 vCPUs (AMD EPYC, Intel Xeon).", "r²SCAN response to a field in VASP (again, by damped steps, as the Born charges had missed their sum rule) (97 atoms): 3,094 s on 16 vCPUs (AMD EPYC).", "r²SCAN+rVV10 force constants in VASP, 4 runs (97 to 101 atoms): 616 to 845 s each on 16 vCPUs (AMD EPYC, Intel Xeon).", "r²SCAN+rVV10 elastic constants in VASP, 6 runs (97 to 101 atoms): 1,151 to 1,505 s each on 16 vCPUs (AMD EPYC).", "HSE06 levels in VASP, 4 runs (97 to 101 atoms): 242 to 378 s each on 16 vCPUs (AMD EPYC, Intel Xeon).", "r²SCAN optical spectrum in VASP, 4 runs (97 to 101 atoms): 435 to 1,385 s each on 16 vCPUs (AMD EPYC, Intel Xeon)."]}